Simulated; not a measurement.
{"formula": "Ca2AuN", "space_group": "Cmcm", "property": "vacancy", "of": {"defect": "Ca vacancy", "site": ["Ca", "4c", 0, 0.2838, 0.25], "ends_as": "Au on Ca's site beside a vacancy of Au", "charge": 0}, "method": {"name": "r²SCAN supercell, relaxed in a fixed cell", "program": "dft", "known_error": "In 25 pure metals the vacancy's energy was 0.3 eV from the measured one on average and up to 1.1 eV off; no alloy or metallic compound was checked, and of magnetic compounds only two oxides, whose O vacancies were 0.3 and 0.9 eV too high."}, "notes": ["It is in a supercell of 72 atoms that repeats every 10.5 Å.", "In the compound the chemical potential of Ca is at most its element's, and wherever it is lower, the vacancy costs less by as much.", "An element's sites are numbered in the order in which the structure lists them.", "The values leave out spin–orbit coupling."], "caution": "The crystal's structure or ground state is in some doubt; see the notes after the results.", "values": {"formation_energy_with_its_atom_put_in_its_element_eV": 3.34, "the_same_with_no_atom_moved_eV": 5.81, "element_as": "fcc Ca (space group Fm-3m)", "change_of_net_moment_muB": 0.0}, "structure": {"cell": {"a": 3.532, "b": 18.121, "c": 4.915}, "sites": [["Ca", "4c", 0, 0.1044, 0.25], ["Ca", "4c", 0, 0.2838, 0.25], ["Au", "4c", 0, 0.4596, 0.25], ["N", "4c", 0, 0.6933, 0.25]], "relaxed_in": "r²SCAN", "starting_structure": "a measured one from the Crystallography Open Database"}, "ground_state": {"method": "r²SCAN", "program": "dft", "energy_above_hull_meV_per_atom": 0, "magnetic_order": "none"}, "notes_on_the_results": {"notes": ["Of the sites that DFT relaxed, the cheapest is Ca2. The energy with no atom moved is rough, since it adds the gain by relaxing as found on the relaxation's coarser k-points.", "Relaxing moves the nearest atoms: 4 N by between 0.22 Å inwards and 0.22 Å outwards. One Au atom moves into the empty site and leaves its own, so the defect is an antisite beside a vacancy of Au. The distances that shorten by 0.4 Å or more, to under 3.6 Å, are 4 Au–Ca from 5.35 to 3.33 Å, 2 Au–N from 3.70 to 2.22 Å, 1 Au–Au from 3.53 to 3.07 Å, 2 Au–Ca from 4.76 to 3.54 Å, 1 Au–Ca from 6.44 to 3.57 Å and 2 Au–N from 5.14 to 2.95 Å.", "The final run's finer k-points raised the vacancy's energy by 0.15 eV, which is included. A learned potential (PET-OMat) gave DFT its first guesses. It also pushed the atoms around this vacancy to look for other minima, and the lowest that it reached in that way led DFT to a higher form. The potential also relaxed nearby atoms of other elements into the empty site. Only its lowest result was a further starting structure for DFT, with one Au moved in from 3.2 Å away. That led to the lowest form. A form with the site still empty could persist behind a barrier, which wasn't calculated. Such a starting structure might lower another site too. Such a search can miss a still lower form. Also relaxed: Ca1 from its first guess, 1.06 eV higher (its largest move is Au's 0.41 Å and its shortest new contact is Au–Au at 2.85 Å); Ca2 from a pushed guess, 1.15 eV higher (its largest move is N's 2.36 Å and its shortest new contact is N–N at 1.26 Å); Ca1 from a pushed guess, 1.15 eV higher (its largest move is N's 2.58 Å and its shortest new contact is N–N at 1.26 Å); Ca2 from its first guess, 1.19 eV higher. Part of that comparison is only on the relaxation's coarser k-points.", "The remaining notes are on the crystal's structure and ground state.", "The ground state's bands, in r²SCAN, touch or overlap only slightly, and that functional can close a real gap."]}, "run_times": {"this_property": ["The learned potential PET-OMat, relaxations of a supercell with a vacancy (71 atoms, 2 defect positions): 55 s on 16 vCPUs (Intel Xeon).", "r²SCAN relaxation in a fixed cell, 7 runs (71 atoms, 8 k-points): from 38 s (6 steps) to 2.4 min (spin-polarised, 7 steps) on 16 vCPUs (AMD EPYC), summing to 9.5 min.", "r²SCAN single point, 16 runs: from 19 s (8 atoms, 324 k-points) to 3.9 min (71 atoms, 36 k-points, spin-polarised) on 16 vCPUs (AMD EPYC), summing to 19 min.", "r²SCAN single point (8 atoms, 72 k-points): 13 s on 4 vCPUs (AMD EPYC).", "r²SCAN relaxation in a fixed cell, 2 runs (8 k-points): 5.8 min (71 atoms, 6 steps) and 7.0 min (72 atoms, 5 steps) on 4 vCPUs (Intel Xeon).", "r²SCAN single point, 5 runs: from 86 s (71 atoms, 8 k-points) to 19 min (72 atoms, 36 k-points) on 4 vCPUs (Intel Xeon), summing to 35 min.", "Together these used 11 vCPU-hours.", "Its runs, timed or not, include those on the perfect crystal, but not any shared ones behind its element's energy.", "Besides those, the learned potential PET-OMat, relaxations with an atom of another element moved into the empty site: 12 min on 16 vCPUs (AMD EPYC), for 64 vacancies at once."]}}